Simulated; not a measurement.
{"formula": "C", "space_group": "Fd-3m", "property": "point defect", "of": {"defect": "B on C's site"}, "method": {"name": "DD-RSH-CAM supercell at one k-point, with the atoms relaxed from where r²SCAN left them after a search in PBEsol, and corrected for its size, with r²SCAN's changes of energy in a larger supercell of 280 atoms", "program": "VASP 6.6.1, with our DFT code for the band gap and the permittivities, and pydefect 0.10.1 for the correction", "known_error": "Four deep acceptors' levels were 0.4 to 1.2 eV deeper than measured; those tests had no larger supercell and no relaxation in the hybrid."}, "notes": ["Charges from +1 to −1 were calculated, in a supercell of 128 atoms whose images lie 10.1 Å apart. There, at one mean-value k-point, away from Γ, VASP relaxed six defect structures with PBEsol, and then, with r²SCAN, the best at each charge that the defect held. A relaxation stops, often at its first step in the second functional, once it is predicted to gain under 4 meV more in the first or 8 meV in the second, and that gain is counted. One that runs out of steps may have up to 50 meV left. The size correction (after Kumagai and Oba) uses a static permittivity of 5.8.", "The remaining notes are on the crystal's structure and ground state.", "A real form can lie above another if it is made at high pressure or temperature. DFT can also misrank two forms, as r²SCAN puts rutile above anatase, and hcp Co above bcc.", "The gap in r²SCAN is typically 20 to 30% too narrow, by our tests."], "caution": "Some of these results are doubtful; see the notes after them.", "values": {"stable_charges": null, "transition_levels": null}, "structure": {"origin_choice": 2, "cell": {"a": 3.56}, "sites": [["C", "8a", 0.125, 0.125, 0.125]], "relaxed_in": "r²SCAN", "starting_structure": "a measured one from the Crystallography Open Database"}, "ground_state": {"method": "r²SCAN", "program": "our DFT code", "energy_above_hull_meV_per_atom": 113, "magnetic_order": "none"}, "notes_on_the_results": {"notes": ["VASP then relaxed the perfect cell and three of the defect's structures in DD-RSH-CAM, on the same lattice. The perfect cell's atoms hardly moved. The valence-band top is the perfect cell's highest level, moved by r²SCAN's step from its k-point to the true top, and the gap of 5.6 eV is DD-RSH-CAM's by our DFT code. DD-RSH-CAM's share of exact exchange falls from 100% at short range to 17% at long range, which is the inverse of the crystal's electronic permittivity, and is half way between at 0.3 Å.", "With r²SCAN, VASP also relaxed the states that are stable or nearly so in a larger supercell, of 280 atoms whose images lie 12.8 Å apart, and corrected them likewise. That changed their energies by +0.05 eV at +1, +0.06 eV at 0 and −0.03 eV at −1. DD-RSH-CAM wasn't run in that cell, and its energies at those charges are given the same changes.", "Its levels in DD-RSH-CAM aren't settled, since at a charge of +1 and 0 a carrier has a wide orbital, which in so small a cell gains up to 0.3 eV too much by exchange with itself.", "Counting from the valence-band top, the study from r²SCAN's energies, in HSE06's gap of 5.3 eV, has (0/−1) at 0.28 eV. That puts (0/−1) 5.03 eV below HSE06's conduction-band bottom.", "These further numbers aren't settled. By DD-RSH-CAM's own states, at +1, 0 and −1, (+1/0) lies 0.23 eV above the valence-band top, and (0/−1) lies 0.64 eV above the valence-band top. The energy of so spread a hole depends on the cell. At its one k-point, the perfect crystal's highest filled level lies 0.24 eV below the valence-band top, and the hole gains up to 0.34 eV by exchange with itself.", "The remaining notes are on the crystal's structure and ground state.", "Another structure of this formula, a measured one (COD 1200018) in space group R-3m, whose strongest bonds, judged by their lengths, form layers, lies 113 meV per atom below the crystal."]}, "run_times": {"this_property": ["Our DFT code, r²SCAN DFPT permittivity and Born charges with their ground state (2 atoms, 9×9×9 k-mesh, 9×9×9 k-mesh for the density and further k-points of its own for the field's response): 3 s on 4 vCPUs (Intel Xeon 6975P-C).", "Our DFT code, RPA@r²SCAN dielectric matrix at one q-point with its ground state (2 atoms, 3×3×3 k-mesh, 101 empty bands, 150 eV screening cutoff): 1 s on 4 vCPUs (AMD EPYC).", "Our DFT code, DD-RSH-CAM single point (2 atoms, 432 k-points): 1 s on 16 vCPUs (AMD EPYC).", "Our DFT code, DD-RSH-CAM's screened stand-in single point with band energies (2 atoms, 432 k-points, bands at 2 k-points): 2 s on 16 vCPUs (AMD EPYC).", "Our DFT code, r²SCAN single point (2 atoms, 9×9×9 k-mesh): 3 s on 4 vCPUs (AMD EPYC).", "Our DFT code, HSE06 single point with band energies (2 atoms, 432 k-points, bands at 2 k-points): 3 s on 16 vCPUs (Intel Xeon).", "Our DFT code, r²SCAN single point with band energies (2 atoms, 12×12×12 k-mesh, bands at 4 k-points): 2 s on 4 vCPUs (AMD EPYC).", "Our DFT code, r²SCAN DFPT Γ-point phonons, permittivity and Born charges with their ground state (2 atoms, 9×9×9 k-mesh, 9×9×9 k-mesh for the density and further k-points of its own for the field's response): 4 s on 4 vCPUs (AMD EPYC).", "pydefect, finite-size charge corrections, 10 runs: 2 to 4 s each on 4 vCPUs (AMD EPYC), summing to 24 s.", "Its runs, timed or not, include those on the perfect crystal, and the semilocal search for the defect's structures."]}}